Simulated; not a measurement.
{"formula": "BaAgF4", "space_group": "I4/mcm", "property": "infrared spectrum", "method": {"name": "r²SCAN, from the harmonic vibrations at Γ and the Born charges, with those charges from Berry phases, and with the electronic permittivity in HSE06", "program": "dft", "known_error": "In our tests of r²SCAN on 200 measured infrared and Raman lines of 41 crystals, half of the frequencies were within 1.6% and nine in ten within 7%, soft ones worst, but no intensity was compared with a measurement; none of those tests was on a magnet."}, "notes": ["In our tests HSE06's electronic permittivity was 5% below the measured one in MnO, and 7 to 25% below PBEsol+U's in four oxides.", "By symmetry, the optical modes are 2A1g + B1g + 2B2g + 4Eg, seen in Raman spectra alone; 3A2u + 5Eu, seen in infrared spectra alone; and A1u + 2A2g + 3B1u + B2u, seen in neither.", "Only a few kinds of bond are examined in naming a mode's motion, so it may also stretch others.", "The lines are at their harmonic, transverse frequencies. Stability away from Γ wasn't calculated. Intensities are areas, averaged over directions and for a mole of the formula as it's written. A relative one has the largest as 100, and is null where symmetry forbids the line. Brackets give the direction of the field that is absorbed. Only the main shares of the kinetic energy are given.", "The remaining notes are on the crystal's structure and ground state.", "r²SCAN can choose the wrong magnetic order, or give one to a crystal that really has none."], "caution": "Some of these results are doubtful; see the notes after them.", "structure": {"cell": {"a": 6.078, "c": 11.474}, "sites": [["Ag", "4d", 0, 0.5, 0], ["Ba", "4a", 0, 0, 0.25], ["F", "16l", 0.1766, 0.6766, 0.125]], "relaxed_in": "r²SCAN", "starting_structure": "a calculated one, made by putting other elements into a structure from the Materials Project or the Crystallography Open Database and relaxing it with the learned potential PET-OMat"}, "values": {"infrared_active_lines": 8, "strongest_line_cm-1": 394, "its_intensity_km_per_mol": 386, "total_intensity_km_per_mol": 1289, "highest_polar_longitudinal_frequency_cm-1": 483, "lines": [{"frequency_cm-1": 48, "symmetry": "Eg", "relative_intensity": null, "raman_active": true, "kinetic_energy": "F 91%", "motion": "turns AgF₄ groups"}, {"frequency_cm-1": 64, "symmetry": "Eu (⊥ c)", "relative_intensity": 9, "raman_active": false, "kinetic_energy": "Ag 74%, F 26%", "motion": "shifts AgF₄ groups"}, {"frequency_cm-1": 78, "symmetry": "A2g", "relative_intensity": null, "raman_active": false, "kinetic_energy": "Ba 92%"}, {"frequency_cm-1": 87, "symmetry": "B1u", "relative_intensity": null, "raman_active": false, "kinetic_energy": "Ag 61%, F 39%", "motion": "shifts AgF₄ groups"}, {"frequency_cm-1": 105, "symmetry": "Eu (⊥ c)", "relative_intensity": 11, "raman_active": false, "kinetic_energy": "Ba 48%, Ag 40%"}, {"frequency_cm-1": 128, "symmetry": "A2u (∥ c)", "relative_intensity": 7, "raman_active": false, "kinetic_energy": "F 87%", "motion": "bends AgF₄ groups"}, {"frequency_cm-1": 136, "symmetry": "Eg", "relative_intensity": null, "raman_active": true, "kinetic_energy": "Ba 90%"}, {"frequency_cm-1": 149, "symmetry": "A2u (∥ c)", "relative_intensity": 25, "raman_active": false, "kinetic_energy": "Ba 57%, Ag 27%, F 16%"}, {"frequency_cm-1": 168, "symmetry": "B2g", "relative_intensity": null, "raman_active": true, "kinetic_energy": "F 100%", "motion": "bends AgF₄ groups"}, {"frequency_cm-1": 176, "symmetry": "A1g", "relative_intensity": null, "raman_active": true, "kinetic_energy": "F 100%", "motion": "bends AgF₄ groups"}, {"frequency_cm-1": 186, "symmetry": "Eu (⊥ c)", "relative_intensity": 14, "raman_active": false, "kinetic_energy": "F 74%, Ag 26%", "motion": "bends AgF₄ groups"}, {"frequency_cm-1": 187, "symmetry": "B1g", "relative_intensity": null, "raman_active": true, "kinetic_energy": "F 100%", "motion": "turns AgF₄ groups"}, {"frequency_cm-1": 188, "symmetry": "B1u", "relative_intensity": null, "raman_active": false, "kinetic_energy": "F 83%, Ag 17%", "motion": "bends AgF₄ groups"}, {"frequency_cm-1": 200, "symmetry": "B2u", "relative_intensity": null, "raman_active": false, "kinetic_energy": "F 100%", "motion": "bends AgF₄ groups"}, {"frequency_cm-1": 207, "symmetry": "Eg", "relative_intensity": null, "raman_active": true, "kinetic_energy": "F 99%", "motion": "turns AgF₄ groups"}, {"frequency_cm-1": 224, "symmetry": "A2g", "relative_intensity": null, "raman_active": false, "kinetic_energy": "F 92%", "motion": "turns AgF₄ groups"}, {"frequency_cm-1": 240, "symmetry": "Eu (⊥ c)", "relative_intensity": 82, "raman_active": false, "kinetic_energy": "F 88%", "motion": "bends AgF₄ groups"}, {"frequency_cm-1": 285, "symmetry": "A1u", "relative_intensity": null, "raman_active": false, "kinetic_energy": "F 100%", "motion": "bends AgF₄ groups"}, {"frequency_cm-1": 320, "symmetry": "Eg", "relative_intensity": null, "raman_active": true, "kinetic_energy": "F 100%", "motion": "stretches Ag–F antisymmetrically"}, {"frequency_cm-1": 394, "symmetry": "A2u (∥ c)", "relative_intensity": 100, "raman_active": false, "kinetic_energy": "F 74%, Ag 26%", "motion": "stretches Ag–F antisymmetrically"}, {"frequency_cm-1": 395, "symmetry": "B1u", "relative_intensity": null, "raman_active": false, "kinetic_energy": "F 78%, Ag 22%", "motion": "stretches Ag–F antisymmetrically"}, {"frequency_cm-1": 404, "symmetry": "Eu (⊥ c)", "relative_intensity": 85, "raman_active": false, "kinetic_energy": "F 76%, Ag 24%", "motion": "stretches Ag–F antisymmetrically"}, {"frequency_cm-1": 435, "symmetry": "B2g", "relative_intensity": null, "raman_active": true, "kinetic_energy": "F 100%", "motion": "stretches Ag–F symmetrically"}, {"frequency_cm-1": 436, "symmetry": "A1g", "relative_intensity": null, "raman_active": true, "kinetic_energy": "F 100%", "motion": "stretches Ag–F symmetrically"}]}, "ground_state": {"method": "r²SCAN", "program": "dft", "energy_above_hull_meV_per_atom": 0, "magnetic_order": "antiferromagnetic"}, "notes_on_the_results": {"notes": ["The second strongest line, at 404 cm⁻¹, is 85% as strong as the strongest, so a small error could make them change places.", "The Born charges, as means over directions and each element's atoms, are 1.99 for Ag, 2.79 for Ba and −1.19 for F. A line's dipole needn't follow from the mean Born charges, since their principal values run from 1.21 to 2.45 for Ag and from −1.79 to −0.69 for F.", "The remaining notes are on the crystal's structure and ground state.", "Without a U, the gap in r²SCAN of a compound with moments on an open d shell can be several times too narrow."]}, "run_times": {"this_property": ["r²SCAN finite-difference Γ-point phonons with their ground state (24 atoms, 75 k-points, spin-polarised): 2.5 min on 16 vCPUs (AMD EPYC).", "r²SCAN single point with Berry-phase polarisation, 9 runs (24 atoms, 144 k-points, spin-polarised): 11 to 73 s each on 16 vCPUs (AMD EPYC), summing to 6.9 min.", "HSE06 single point (24 atoms, 18 k-points, spin-polarised): 33 s on 16 vCPUs (AMD EPYC).", "HSE06 DFPT permittivity and Born charges with their ground state (24 atoms, 18 k-points, further k-points of its own for the field's response, spin-polarised): 3.2 min on 32 vCPUs (AMD EPYC).", "Together these used 4.3 vCPU-hours."]}}